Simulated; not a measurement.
{"material": "SrSnO₃/PbTiO₃ on SrSnO₃(001)", "family": "junctions of perovskite oxides", "design": {"substrate": "SrSnO3", "face": "001", "first": "SrSnO3", "second": "PbTiO3"}, "junction": "SrSnO₃/PbTiO₃ on SrSnO₃(001)", "structure": "perovskite", "substrate": "SrSnO₃", "face": "(001)", "method": {"program": "dft", "version": "0.2.0 for most permittivities and relaxations of superlattices", "settings": "PAW at 520 eV. Each layer is relaxed in r²SCAN as a strained bulk crystal. Its band edges are those of a dielectric-dependent hybrid, which is PBE0 with its share of exact exchange set once to the inverse of the layer's electronic permittivity in r²SCAN. r²SCAN adds the shifts from a finer k-mesh and from spin–orbit coupling. The potentials at the atoms of an r²SCAN superlattice line up the two layers, whose middles are held while the interfaces relax, and the barriers are the mean of its two interfaces'."}, "check_against_measurements": {"summary": "The barrier for holes was compared with five measured junctions (Schafranek et al., 2011; Treske et al., 2015; Baniecki et al., 2017; Kim et al., 2019; Hoffmann et al., 2026), which are too few for a verdict. Two of the five are photoemission values that their authors think 0.3 and 0.4 eV too small, and two more junctions were left out since laboratories disagree. Its mean error was 0.58 eV in a value, more than the measured values' mean size of 0.34 eV, and 0.43 eV in a change between two junctions, which beats predicting no change (0.73 eV) only through one of the five. Two barriers calculated as 1.1 eV were measured as 0.16 and 0.30 eV, and one calculated as −0.54 eV as 0.15 eV. HSE06, which hadn't been chosen beforehand, did better on the same five, with 0.37 eV in a value and 0.16 eV in a change. The barrier for electrons did worse than predicting no change, with a mean error of 1.2 eV on six junctions, whose values were derived from valence offsets and gaps, or from tunnelling fits that their authors call underestimates (Kim et al., 2017 and 2019; Cho et al., 2021). Alloys and the gaps are unchecked.", "properties": {"barrier for holes": {"bar": "missed, with too few cases, an error in a change of 0.43 eV, against a bar of 0.35 and 0.73 for predicting no change, and an error in a value of 0.58 eV, against a bar of 0.17", "least_change_taken_as_resolved": "0.75 eV"}}, "failed": {"barrier for electrons": "an error in a change of 0.83 eV, against a bar of 0.13 and 0.27 for predicting no change"}}, "warnings": "An alloy is one small ordered cell, the interfaces are undoped, and the atoms don't vibrate. Whether a layer could be grown, or would relax its strain, separate or take another structure, is untested. Each bulk layer keeps a centre of inversion, so a ferroelectric is calculated unpolarised. The superlattice's free planes can polarise. In five junctions with a titanate, barring their moves in the plane changed the r²SCAN line-up by up to 0.05 eV. Relaxed in the DFT code's r²SCAN, eleven alloys' lattice constants lay from 0.1% below to 0.8% above the interpolated ones, so an alloy's strains can be out by that much. Two B cations in equal amounts are in rock-salt order, whose gap may be far from a random alloy's. The layers share an AO plane at one interface and a BO₂ plane at the other, and the barriers are the mean of the two. Those planes leave no charge even where the cations' valences differ, so any electron gas is left out.", "definitions": "The barrier for electrons is the second layer's conduction edge less the first's, and that for holes is the first's valence edge less the second's. Of the four methods, the last is the result, and the only one that the check against measurements speaks of. The substrate only sets the lattice in the plane. Strain is positive under tension, against a lattice that in an alloy is interpolated linearly between calculated ones.", "barriers_from_the_first_layer_into_the_second_eV": {"r²SCAN": {"electrons": -0.093, "holes": -0.859}, "HSE06": {"electrons": 0.238, "holes": -1.277}, "dielectric-dependent hybrid": {"electrons": -0.138, "holes": -1.822}, "that hybrid with spin–orbit coupling": {"electrons": -0.177, "holes": -1.813}}, "calculated_alignment": "straddling (type I)", "layers": [{"material": "SrSnO₃", "is_an_ordered_model_of_an_alloy": false, "strains_along_the_cell_vectors_in_the_plane_percent": [0.0, 0.0], "principal_strains_in_the_plane_percent": [0.0, 0.0], "strain_along_the_growth_percent": -0.06, "mean_bonds_A": {"Sn–O": 2.06}, "mean_B_O_B_angles_degrees": {"in the plane": 158.3, "across the plane": 158.1}, "electronic_permittivity_r2scan": 3.98, "share_of_exact_exchange": 0.251, "orbitals_of_the_edges_r2scan": {"valence": {"O 2p": 0.992, "Sr 4p": 0.006}, "conduction": {"O 2s": 0.236, "O 2p": 0.208, "Sn 5s": 0.456, "Sr 4s": 0.007, "Sr 5s": 0.092}}, "gap_eV": {"r²SCAN": 2.631, "HSE06": 3.542, "dielectric-dependent hybrid": 4.276, "that hybrid with spin–orbit coupling": 4.281}, "structure_before_relaxing_A": {"symbols": ["O", "O", "O", "O", "O", "O", "O", "O", "O", "O", "O", "O", "Sn", "Sn", "Sn", "Sn", "Sr", "Sr", "Sr", "Sr"], "cell": [[5.723, 0.0, 0.0], [0.0, 5.723, 0.0], [0.0, 0.0, 8.094]], "positions": [[1.287675, 1.573825, -0.202339], [4.149175, 1.287675, 0.202339], [1.573825, 4.435325, -0.202339], [4.435325, 4.149175, 0.202339], [0.286166, 0.0, 2.0235], [2.575334, 2.8615, 2.0235], [1.287675, 1.573825, 4.249339], [4.149175, 1.287675, 3.844661], [1.573825, 4.435325, 4.249339], [4.435325, 4.149175, 3.844661], [-0.286166, 0.0, 6.0705], [3.147666, 2.8615, 6.0705], [0.0, 0.0, 0.0], [2.8615, 2.8615, 0.0], [0.0, 0.0, 4.047], [2.8615, 2.8615, 4.047], [2.8615, 0.0, 2.0235], [0.0, 2.8615, 2.0235], [2.8615, 0.0, 6.0705], [0.0, 2.8615, 6.0705]]}, "structure_after_relaxing_A": {"symbols": ["O", "O", "O", "O", "O", "O", "O", "O", "O", "O", "O", "O", "Sn", "Sn", "Sn", "Sn", "Sr", "Sr", "Sr", "Sr"], "cell": [[5.723, 0.0, 0.0], [0.0, 5.723, 0.0], [0.0, 0.0, 8.089537]], "positions": [[1.243903, 1.615774, 7.803698], [4.105403, 1.245726, 0.285839], [1.617597, 4.477274, 7.803698], [4.479097, 4.107226, 0.285839], [0.38416, 0.076092, 2.022384], [2.47734, 2.937592, 2.022384], [1.243903, 1.615774, 4.330608], [4.105403, 1.245726, 3.758929], [1.617597, 4.477274, 4.330608], [4.479097, 4.107226, 3.758929], [5.33884, -0.076092, 6.067153], [3.24566, 2.785408, 6.067153], [0.0, 0.0, -0.0], [2.8615, 2.8615, -0.0], [-0.0, 0.0, 4.044769], [2.8615, 2.8615, 4.044769], [2.892675, -0.151391, 2.022384], [-0.031175, 2.710109, 2.022384], [2.830325, 0.151391, 6.067153], [0.031175, 3.012891, 6.067153]]}}, {"material": "PbTiO₃", "is_an_ordered_model_of_an_alloy": false, "strains_along_the_cell_vectors_in_the_plane_percent": [2.86, 2.86], "principal_strains_in_the_plane_percent": [2.86, 2.86], "strain_along_the_growth_percent": -2.25, "mean_bonds_A": {"Ti–O": 1.996}, "mean_B_O_B_angles_degrees": {"in the plane": 172.1, "across the plane": 169.8}, "electronic_permittivity_r2scan": 7.65, "share_of_exact_exchange": 0.131, "orbitals_of_the_edges_r2scan": {"valence": {"O 2p": 0.744, "Pb 6s": 0.255}, "conduction": {"O 2p": 0.007, "Ti 3d": 0.992}}, "gap_eV": {"r²SCAN": 1.679, "HSE06": 2.503, "dielectric-dependent hybrid": 2.317, "that hybrid with spin–orbit coupling": 2.291}, "structure_before_relaxing_A": {"symbols": ["O", "O", "O", "O", "O", "O", "O", "O", "O", "O", "O", "O", "Ti", "Ti", "Ti", "Ti", "Pb", "Pb", "Pb", "Pb"], "cell": [[5.723, 0.0, 0.0], [0.0, 5.723, 0.0], [0.0, 0.0, 7.737089]], "positions": [[1.287675, 1.573825, -0.193419], [4.149175, 1.287675, 0.193419], [1.573825, 4.435325, -0.193419], [4.435325, 4.149175, 0.193419], [0.286161, 0.0, 1.934272], [2.575339, 2.8615, 1.934272], [1.287675, 1.573825, 4.061964], [4.149175, 1.287675, 3.675125], [1.573825, 4.435325, 4.061964], [4.435325, 4.149175, 3.675125], [-0.286161, 0.0, 5.802816], [3.147661, 2.8615, 5.802816], [0.0, 0.0, 0.0], [2.8615, 2.8615, 0.0], [0.0, 0.0, 3.868544], [2.8615, 2.8615, 3.868544], [2.8615, 0.0, 1.934272], [0.0, 2.8615, 1.934272], [2.8615, 0.0, 5.802816], [0.0, 2.8615, 5.802816]]}, "structure_after_relaxing_A": {"symbols": ["O", "O", "O", "O", "O", "O", "O", "O", "O", "O", "O", "O", "Ti", "Ti", "Ti", "Ti", "Pb", "Pb", "Pb", "Pb"], "cell": [[5.723, 0.0, 0.0], [0.0, 5.723, 0.0], [0.0, 0.0, 7.691997]], "positions": [[1.430482, 1.431003, 7.551487], [4.291982, 1.430497, 0.14051], [1.431018, 4.292503, 7.551487], [4.292518, 4.291997, 0.14051], [0.171567, 7.2e-05, 1.922999], [2.689933, 2.861572, 1.922999], [1.430482, 1.431003, 3.986508], [4.291982, 1.430497, 3.705489], [1.431018, 4.292503, 3.986508], [4.292518, 4.291997, 3.705489], [5.551433, -7.2e-05, 5.768998], [3.033067, 2.861428, 5.768998], [0.0, 0.0, -0.0], [2.8615, 2.8615, -0.0], [0.0, 0.0, 3.845999], [2.8615, 2.8615, 3.845999], [2.908386, -0.000227, 1.922999], [-0.046886, 2.861273, 1.922999], [2.814614, 0.000227, 5.768998], [0.046886, 2.861727, 5.768998]]}}], "superlattice": {"thicknesses_A": {"PbTiO₃": 21.2, "SrSnO₃": 26.3}, "atoms_held": [1, 3, 6, 8, 11, 14, 17, 20, 23, 26, 29, 31, 34, 36, 39, 42, 45, 48, 51, 53, 56, 59, 63, 66, 70, 73, 76, 79, 82, 85, 89, 92, 95, 98, 102, 105, 108, 111, 115, 118], "structure_before_relaxing_A": {"symbols": ["O", "O", "O", "O", "O", "O", "O", "O", "O", "O", "O", "O", "O", "O", "O", "O", "O", "O", "O", "O", "O", "O", "O", "O", "O", "O", "O", "O", "O", "O", "O", "O", "O", "Ti", "Ti", "Ti", "Ti", "Ti", "Ti", "Ti", "Ti", "Ti", "Ti", "Ti", "Pb", "Pb", "Pb", "Pb", "Pb", "Pb", "Pb", "Pb", "Pb", "Pb", "Pb", "O", "O", "O", "O", "O", "O", "O", "O", "O", "O", "O", "O", "O", "O", "O", "O", "O", "O", "O", "O", "O", "O", "O", "O", "O", "O", "O", "O", "O", "O", "O", "O", "O", "O", "O", "O", "O", "O", "O", "Sn", "Sn", "Sn", "Sn", "Sn", "Sn", "Sn", "Sn", "Sn", "Sn", "Sn", "Sn", "Sn", "Sr", "Sr", "Sr", "Sr", "Sr", "Sr", "Sr", "Sr", "Sr", "Sr", "Sr", "Sr", "Sr"], "cell": [[5.723, 0.0, 0.0], [0.0, 5.723, 0.0], [0.0, 0.0, 47.443987]], "positions": [[1.430482, 1.431003, 47.303477], [1.430482, 1.431003, 7.551487], [1.430482, 1.431003, 15.243484], [4.291982, 1.430497, 7.832507], [4.291982, 1.430497, 15.524504], [1.431018, 4.292503, 47.303477], [1.431018, 4.292503, 7.551487], [1.431018, 4.292503, 15.243484], [4.292518, 4.291997, 7.832507], [4.292518, 4.291997, 15.524504], [0.171567, 7.2e-05, 1.922999], [0.171567, 7.2e-05, 9.614996], [0.171567, 7.2e-05, 17.306993], [2.689933, 2.861572, 1.922999], [2.689933, 2.861572, 9.614996], [2.689933, 2.861572, 17.306993], [1.430482, 1.431003, 3.986508], [1.430482, 1.431003, 11.678505], [1.430482, 1.431003, 19.370502], [4.291982, 1.430497, 3.705489], [4.291982, 1.430497, 11.397486], [4.291982, 1.430497, 19.089483], [1.431018, 4.292503, 3.986508], [1.431018, 4.292503, 11.678505], [1.431018, 4.292503, 19.370502], [4.292518, 4.291997, 3.705489], [4.292518, 4.291997, 11.397486], [4.292518, 4.291997, 19.089483], [5.551433, 5.722928, 5.768998], [5.551433, 5.722928, 13.460995], [3.033067, 2.861428, 5.768998], [3.033067, 2.861428, 13.460995], [3.033067, 2.861428, 21.152992], [-0.0, 0.0, -0.0], [-0.0, 0.0, 7.691997], [-0.0, 0.0, 15.383994], [2.8615, 2.8615, 7.691997], [2.8615, 2.8615, 15.383994], [-0.0, 0.0, 3.845999], [-0.0, 0.0, 11.537996], [-0.0, 0.0, 19.229993], [2.8615, 2.8615, 3.845999], [2.8615, 2.8615, 11.537996], [2.8615, 2.8615, 19.229993], [2.908386, 5.722773, 1.922999], [2.908386, 5.722773, 9.614996], [2.908386, 5.722773, 17.306993], [5.676114, 2.861273, 1.922999], [5.676114, 2.861273, 9.614996], [5.676114, 2.861273, 17.306993], [2.814614, 0.000227, 5.768998], [2.814614, 0.000227, 13.460995], [0.046886, 2.861727, 5.768998], [0.046886, 2.861727, 13.460995], [0.046886, 2.861727, 21.152992], [1.243903, 1.615774, 22.889537], [1.243903, 1.615774, 30.979074], [1.243903, 1.615774, 39.068611], [4.105403, 1.245726, 23.461215], [4.105403, 1.245726, 31.550752], [4.105403, 1.245726, 39.640289], [4.105403, 1.245726, 0.285839], [1.617597, 4.477274, 22.889537], [1.617597, 4.477274, 30.979074], [1.617597, 4.477274, 39.068611], [4.479097, 4.107226, 23.461215], [4.479097, 4.107226, 31.550752], [4.479097, 4.107226, 39.640289], [4.479097, 4.107226, 0.285839], [0.38416, 0.076092, 25.19776], [0.38416, 0.076092, 33.287297], [0.38416, 0.076092, 41.376834], [2.47734, 2.937592, 25.19776], [2.47734, 2.937592, 33.287297], [2.47734, 2.937592, 41.376834], [1.243903, 1.615774, 27.505984], [1.243903, 1.615774, 35.595521], [1.243903, 1.615774, 43.685058], [4.105403, 1.245726, 26.934305], [4.105403, 1.245726, 35.023842], [4.105403, 1.245726, 43.113379], [1.617597, 4.477274, 27.505984], [1.617597, 4.477274, 35.595521], [1.617597, 4.477274, 43.685058], [4.479097, 4.107226, 26.934305], [4.479097, 4.107226, 35.023842], [4.479097, 4.107226, 43.113379], [5.33884, 5.646908, 21.152992], [5.33884, 5.646908, 29.242529], [5.33884, 5.646908, 37.332066], [5.33884, 5.646908, 45.421603], [3.24566, 2.785408, 29.242529], [3.24566, 2.785408, 37.332066], [3.24566, 2.785408, 45.421603], [0.0, -0.0, 23.175376], [0.0, -0.0, 31.264913], [0.0, -0.0, 39.35445], [2.8615, 2.8615, 23.175376], [2.8615, 2.8615, 31.264913], [2.8615, 2.8615, 39.35445], [2.8615, 2.8615, -0.0], [0.0, -0.0, 27.220145], [0.0, -0.0, 35.309682], [0.0, -0.0, 43.399219], [2.8615, 2.8615, 27.220145], [2.8615, 2.8615, 35.309682], [2.8615, 2.8615, 43.399219], [2.892675, 5.571609, 25.19776], [2.892675, 5.571609, 33.287297], [2.892675, 5.571609, 41.376834], [5.691825, 2.710109, 25.19776], [5.691825, 2.710109, 33.287297], [5.691825, 2.710109, 41.376834], [2.830325, 0.151391, 21.152992], [2.830325, 0.151391, 29.242529], [2.830325, 0.151391, 37.332066], [2.830325, 0.151391, 45.421603], [0.031175, 3.012891, 29.242529], [0.031175, 3.012891, 37.332066], [0.031175, 3.012891, 45.421603]]}, "structure_after_relaxing_A": {"symbols": ["O", "O", "O", "O", "O", "O", "O", "O", "O", "O", "O", "O", "O", "O", "O", "O", "O", "O", "O", "O", "O", "O", "O", "O", "O", "O", "O", "O", "O", "O", "O", "O", "O", "Ti", "Ti", "Ti", "Ti", "Ti", "Ti", "Ti", "Ti", "Ti", "Ti", "Ti", "Pb", "Pb", "Pb", "Pb", "Pb", "Pb", "Pb", "Pb", "Pb", "Pb", "Pb", "O", "O", "O", "O", "O", "O", "O", "O", "O", "O", "O", "O", "O", "O", "O", "O", "O", "O", "O", "O", "O", "O", "O", "O", "O", "O", "O", "O", "O", "O", "O", "O", "O", "O", "O", "O", "O", "O", "O", "Sn", "Sn", "Sn", "Sn", "Sn", "Sn", "Sn", "Sn", "Sn", "Sn", "Sn", "Sn", "Sn", "Sr", "Sr", "Sr", "Sr", "Sr", "Sr", "Sr", "Sr", "Sr", "Sr", "Sr", "Sr", "Sr"], "cell": [[5.723, 0.0, 0.0], [0.0, 5.723, 0.0], [0.0, 0.0, 47.443987]], "positions": [[1.344851, 1.435308, 47.146969], [1.430482, 1.431003, 7.551487], [1.336343, 1.438556, 15.290861], [4.291982, 1.430497, 7.832507], [4.21483, 1.450764, 15.483855], [1.427485, 4.357863, 47.156473], [1.431018, 4.292503, 7.551487], [1.358985, 4.31342, 15.267279], [4.292518, 4.291997, 7.832507], [4.227308, 4.293318, 15.484697], [0.173107, -0.092129, 1.896845], [0.171567, 7.2e-05, 9.614996], [-0.034222, 0.03302, 17.318927], [2.663697, 2.704111, 1.942915], [2.689933, 2.861572, 9.614996], [2.635986, 2.886561, 17.319264], [1.432136, 1.346202, 3.985351], [1.430482, 1.431003, 11.678505], [1.32798, 1.442407, 19.361899], [4.291058, 1.336429, 3.727538], [4.291982, 1.430497, 11.397486], [4.196165, 1.452193, 19.140373], [1.435644, 4.211735, 3.960605], [1.431018, 4.292503, 11.678505], [1.377721, 4.353616, 19.378273], [4.27979, 4.205739, 3.704922], [4.292518, 4.291997, 11.397486], [4.207569, 4.326022, 19.163912], [5.556483, 5.616533, 5.765368], [5.551433, 5.722928, 13.460995], [3.028261, 2.771692, 5.766188], [3.033067, 2.861428, 13.460995], [2.93359, 2.825622, 21.15497], [-0.002407, 0.088807, -0.109751], [0.0, 0.0, 7.691997], [0.14778, -0.01919, 15.376552], [2.8615, 2.8615, 7.691997], [3.043419, 2.863684, 15.399221], [0.015104, 0.19606, 3.819635], [0.0, 0.0, 11.537996], [0.142703, -0.02555, 19.275265], [2.857527, 3.040946, 3.849932], [2.8615, 2.8615, 11.537996], [3.060029, 2.877326, 19.242363], [2.915226, 5.962049, 1.947537], [2.908386, 5.722773, 9.614996], [3.17535, 5.705039, 17.307085], [5.703001, 3.192754, 1.900577], [5.676114, 2.861273, 9.614996], [5.999693, 2.761849, 17.307021], [2.849598, 0.2213, 5.78914], [2.814614, 0.000227, 13.460995], [0.024642, 3.098371, 5.78067], [0.046886, 2.861727, 13.460995], [0.221088, 2.805429, 21.13272], [1.232705, 1.6247, 22.99547], [1.243903, 1.615774, 30.979074], [1.242096, 1.615115, 39.06625], [4.0937, 1.220438, 23.422268], [4.105403, 1.245726, 31.550752], [4.102569, 1.24473, 39.637775], [4.246566, 1.314469, 0.068987], [1.660472, 4.508236, 22.964664], [1.617597, 4.477274, 30.979074], [1.61605, 4.476686, 39.063559], [4.468746, 4.112419, 23.47303], [4.479097, 4.107226, 31.550752], [4.477091, 4.105901, 39.637128], [4.390932, 4.244253, 0.082049], [0.367143, 0.06783, 25.217448], [0.38416, 0.076092, 33.287297], [0.375851, 0.070692, 41.367882], [2.497346, 2.922846, 25.220679], [2.47734, 2.937592, 33.287297], [2.477837, 2.939208, 41.363917], [1.246176, 1.612322, 27.513059], [1.243903, 1.615774, 35.595521], [1.215864, 1.632507, 43.652583], [4.107855, 1.241002, 26.949887], [4.105403, 1.245726, 35.023842], [4.087608, 1.226317, 43.123624], [1.621277, 4.474272, 27.513555], [1.617597, 4.477274, 35.595521], [1.624823, 4.488576, 43.662775], [4.485455, 4.099483, 26.951717], [4.479097, 4.107226, 35.023842], [4.483282, 4.095982, 43.13899], [5.466345, 5.770647, 21.16168], [5.337871, 5.64415, 29.249857], [5.33884, 5.646908, 37.332066], [5.420359, 5.686242, 45.430966], [3.24939, 2.782169, 29.250775], [3.24566, 2.785408, 37.332066], [3.197882, 2.795654, 45.379698], [0.012928, -0.029472, 23.197313], [0.0, 0.0, 31.264913], [-0.002511, -0.000842, 39.3502], [2.877734, 2.853421, 23.207938], [2.8615, 2.8615, 31.264913], [2.860315, 2.860839, 39.347083], [2.852587, 2.906878, -0.069956], [-6.4e-05, -0.004755, 27.234232], [0.0, 0.0, 35.309682], [0.002846, -0.002459, 43.388475], [2.86746, 2.858331, 27.2359], [2.8615, 2.8615, 35.309682], [2.84564, 2.851716, 43.376035], [2.88991, 5.57452, 25.208438], [2.892675, 5.571609, 33.287297], [2.887806, 5.568056, 41.372665], [5.704316, 2.703423, 25.211895], [5.691825, 2.710109, 33.287297], [5.68708, 2.708771, 41.377509], [2.930606, 0.043952, 21.120359], [2.831773, 0.149905, 29.248252], [2.830325, 0.151391, 37.332066], [2.856809, 0.09259, 45.44342], [0.032077, 3.011153, 29.247128], [0.031175, 3.012891, 37.332066], [0.005653, 2.994056, 45.437042]]}}, "run_times": ["r²SCAN relaxation of a strained layer in the DFT code, 4 runs (20 atoms): 24 to 37 s each on 16 vCPUs (AMD EPYC).", "r²SCAN bands and permittivity of a strained layer in the DFT code, 2 runs (20 atoms): 63 s each on 16 vCPUs (AMD EPYC).", "r²SCAN, HSE06, dielectric-dependent hybrid and spin–orbit levels of a strained layer in the DFT code, 2 runs (20 atoms): 162 to 184 s each on 16 vCPUs (AMD EPYC, Intel Xeon).", "r²SCAN relaxation of the superlattice (120 atoms): 564 s on 16 vCPUs (Intel Xeon)."]}